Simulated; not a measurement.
{"step": "RhCl(PF3)2* + AlCl2* → Rh(PF3)2* + AlCl3*", "face": "RhAl(110)", "about": "Part of a network of reactions for the thermal atomic layer deposition of RhAl on itself. The slab was cut from the crystal at rev-vdW-DF2's lattice (a = 2.990 Å), and is 6.4 Å thick, with its lowest 50% of atoms held and Al and Rh outermost. In rev-vdW-DF2 it had the lowest surface energy of 8 endings of 5 low-index faces that aren't polar, each in its smallest cell, at chemical potentials midway between those of the film's equilibria with its two neighbouring solids. In rev-vdW-DF2's tests of this slab with Cl, CO and an adatom, a finer k-mesh than the energies' moved an energy of adsorption by up to 0.04 eV (2.3%), a wider cell (where the site was the same) by 0.009 eV (0.5%), and more held layers by 0.06 eV (3.7%), where the percentages are of those energies' mean size.", "method": "Plane-wave PAW DFT in our DFT code. rev-vdW-DF2 made the structures and vibrations, from starts that learned potentials proposed, and r²SCAN+rVV10, optB88-vdW and RPBE are single points on those structures. optB88-vdW is close kin to rev-vdW-DF2, so their agreement shows little, and RPBE has no dispersion, so it binds large fragments too weakly. A star marks what is adsorbed. Each fragment is alone in its cell on a clean face, where a film that grows is crowded and rough. Energies are electronic, with no zero-point energy unless they say so. The slab is Al56Rh56, with its lowest 56 atoms held, in a cell of 1.77 nm² by 25 Å, with a dipole correction. Its k-mesh is 2×2 shifted for structures and 2×2 shifted for energies, which are extrapolated from a Gaussian smearing of 0.2 eV. Each energy had a search for lower electronic states. rev-vdW-DF2's also tested for a magnet, and the other methods have spin only where it found one. Wavenumbers are with the slab held still, so by the reduced mass the stretch of a bond to one of its atoms is too low, by up to about half where that atom is much the lighter. Reactants and products are each at their lowest found, and apart, from runs that aren't among those timed here. For a metal complex that any cycle doses, a whole silane, H2, O2, O3 and N2O, that is only among the forms in which it lands from the gas. Atoms count as bonded within 1.22 times the sum of their covalent radii plus 0.1 Å, and hollows of different stacking aren't told apart.", "search": "The learned potential PET-MAD began 18 scans and 40 guesses with the bonds half made, and refined the lowest, which it also tried at 24 other places. Another learned potential climbed from 32 copies of the lowest tops. DFT tried 4 of the lowest paths, and a lower one may exist. Moves between sites and conformers are taken to be faster than the step. One calculator jumped between all these structures, which is the likely cause of any warning on its trajectory's energy.", "known_errors": ["Against 15 barriers of small molecules on Ru, Rh, Ir and NiAl, derived from measurements (three are those of functionals that match molecular beams, one of them RPBE), the mean absolute error was 0.41 eV (46% of the mean size) in rev-vdW-DF2, 0.50 (55%) in r²SCAN+rVV10, 0.35 (39%) in optB88-vdW and 0.16 (18%) in RPBE. On average rev-vdW-DF2 put the 7 from the gas 0.56 eV (77%) too low, the 5 splittings on the surface 0.29 eV (31%) too low and the 3 recombinations 0.28 eV (22%) too high. In rev-vdW-DF2, 29 differences between them of over 0.2 eV (0.87 on average) were 58% off, and 86% had the right sign. So rev-vdW-DF2 missed our pass mark (0.2 eV and 25%, with differences under 50% off and 85% right in sign). RPBE met it. Trends between faces are barely tested. No measured case had a halogen, a precursor or a large ligand, or was on Mo or a silicide.", "In all 26 whole reactions that were checked against tabulated enthalpies (of metal halides, carbonyls and RuO₄), all four methods put the way from the gaseous precursor to the film too far uphill, by a mean 1.6 to 1.9 eV a molecule (47% to 57% of the mean size). Their spread doesn't show this error, and how it's shared among the steps is unknown.", "A random 162 steps were searched again on PET-MAD alone, about three times as hard and from another seed. In rev-vdW-DF2 its top was over 0.1 eV lower (about 14% of a typical barrier) in 24, and that much higher in 11. Only 10 of the lower ones were converged saddles that lead to the products, and those were at most 0.5 eV lower.", "As a test of the program alone, VASP made r²SCAN+rVV10 single points on the same structures for 1099 steps of smaller fragments without spin. Its barriers differed from our DFT code's by a mean 0.004 eV (0.6% of their mean size), and by at most 0.03."], "outcome": "The top is a saddle that was converged on DFT's forces, with a negative curvature along its mode. DFT relaxations from its two sides gave the structures before and after it. Those could stop at 0.05 eV/Å, so either may be a shelf and no true minimum.", "top_above_the_reactants_eV": {"rev-vdW-DF2": -0.09, "r²SCAN+rVV10": -0.13, "optB88-vdW": -0.1, "RPBE": 0.08, "range": "0.21 eV, of values near zero (0.04 eV without RPBE)"}, "reaction_energy_eV": {"rev-vdW-DF2": -0.7, "r²SCAN+rVV10": -0.74, "optB88-vdW": -0.74, "RPBE": -0.72, "range": "0.04 eV, 6% of their mean size (0.04 eV without RPBE)", "signs": "agree"}, "rates": {"about": "By transition-state theory, at kT/h over the highest in free energy of the top and the two sides, with no tunnelling, diffusion or count of equivalent paths. Where two fragments meet, a constant is per site, and is to be multiplied by both coverages. The adsorbate's atoms vibrate harmonically on a rigid slab, with imaginary modes and those under 50 cm⁻¹ raised to that, which understates the entropy of what is loosely bound.", "°C": [200, 300, 400], "forward": {"rev-vdW-DF2_zero_point_change_to_the_top_eV": 0.0, "rev-vdW-DF2_prefactor_over_the_top_at_300_°C_per_s": "1.5e+12", "log10_rate_constant_per_s": {"rev-vdW-DF2": [13.0, 13.0, 12.9], "r²SCAN+rVV10": [13.0, 13.1, 13.1], "optB88-vdW": [13.0, 13.0, 12.9], "RPBE": [11.4, 11.5, 11.6], "range": [1.6, 1.6, 1.5], "range_without_RPBE": [0.0, 0.1, 0.2]}}, "backward": {"rev-vdW-DF2_zero_point_change_to_the_top_eV": -0.02, "rev-vdW-DF2_prefactor_over_the_top_at_300_°C_per_s": "3.8e+12", "log10_rate_constant_per_s": {"rev-vdW-DF2": [6.1, 7.4, 8.2], "r²SCAN+rVV10": [5.7, 7.2, 8.2], "optB88-vdW": [5.7, 7.1, 7.9], "RPBE": [4.3, 5.8, 6.8], "range": [1.8, 1.6, 1.4], "range_without_RPBE": [0.4, 0.3, 0.3]}}}, "in_rev-vdW-DF2": {"apart": {"RhCl(PF3)2*": "Rh to 2 Al and 2 Rh; Cl to 1 Rh", "AlCl2*": "Al to 2 Al and 2 Rh; Cl to 1 Al", "AlCl3*": "Al to 1 Al and 1 Rh; Cl to 1 Rh; Cl to 1 Al", "Rh(PF3)2*": "Rh to 2 Al and 2 Rh"}, "along_the_path": {"before": {"eV_against_the_top_on_the_structures_mesh": -0.01, "parting_Rh1–Cl2_Å": 2.59, "forming_Cl2–Al11_Å": 3.35, "bonded": "Rh to 2 Al and 2 Rh; Cl to 2 Rh; Al to 2 Al and 2 Rh; Cl to 1 Al"}, "top": {"eV_against_the_top_on_the_structures_mesh": 0.0, "parting_Rh1–Cl2_Å": 2.58, "forming_Cl2–Al11_Å": 3.15, "bonded": "Rh to 2 Al and 2 Rh; Cl to 2 Rh; Al to 2 Al and 2 Rh; Cl to 1 Al"}, "after": {"eV_against_the_top_on_the_structures_mesh": -0.61, "parting_Rh1–Cl2_Å": 4.28, "forming_Cl2–Al11_Å": 2.26, "bonded": "Rh to 2 Al and 2 Rh; Cl to 1 Rh; Al to 1 Al and 1 Rh; Cl to 1 Al"}}, "at_the_top": {"bonds_to_the_slab_Å": {"Rh1–Al(s)": [2.42, 2.51], "Rh1–Rh(s)": [2.87, 2.98], "Cl2–Rh(s)": [2.56, 2.82], "Al11–Rh(s)": [2.41, 2.72], "Al11–Al(s)": [2.85, 3.01], "Cl13–Al(s)": [2.62]}, "own_bonds_Å": {"Rh1–Cl2": 2.58, "Rh1–P4": 2.18, "F3–P4": 1.58, "P4–F5": 1.59, "P4–F6": 1.58, "Rh1–P8": 2.23, "F7–P8": 1.58, "P8–F9": 1.59, "P8–F10": 1.59, "Al11–Cl12": 2.12, "Al11–Cl13": 2.23}, "bader_charge_e": -0.88, "bader_charges_e": {"Rh1": -0.76, "Cl2": -0.48, "F3": -0.79, "P4": 2.39, "F5": -0.82, "F6": -0.81, "F7": -0.79, "P8": 2.38, "F9": -0.81, "F10": -0.81, "Al11": 2.02, "Cl12": -0.8, "Cl13": -0.82}, "work_function_eV": {"clean": 5.02, "with_it": 5.54}, "d_band_centre_of_the_bonded_atoms_when_clean_eV": -1.62, "largest_move_of_a_slab_atom_Å": 0.14, "wavenumbers_cm-1": "8i 22 25 35 39 42 44 57 68 79 82 92 113 118 122 131 160 161 168 177 190 212 215 238 271 324 335 348 365 382 472 490 522 771 785 794 799 807 833", "structure_Å": "Rh1 0.00 0.00 1.84; Cl2 -0.30 -2.55 2.14; F3 -1.39 0.92 4.53; P4 -1.38 1.25 2.98; F5 -2.96 1.28 2.81; F6 -1.15 2.81 3.13; F7 1.56 0.12 4.72; P8 1.79 0.25 3.16; F9 3.03 -0.74 3.07; F10 2.60 1.61 3.19; Al11 -2.84 -4.41 1.98; Cl12 -1.99 -5.50 3.59; Cl13 -3.83 -2.53 2.69; Al(s) 1.19 0.97 -0.03; Al(s) -1.40 -0.81 -0.08; Rh(s) 1.13 -1.74 -0.14; Rh(s) -1.32 1.79 -0.14; Rh(s) -1.28 -3.46 -0.05; Al(s) -3.82 -2.53 0.07; Al(s) -1.29 -6.07 -0.01; Rh(s) -3.73 -5.15 -0.14"}}, "notes": ["Whatever has over nine atoms other than H is in a wider cell than the rest. Each energy is taken against its own cell's clean slab.", "In rev-vdW-DF2, r²SCAN+rVV10, optB88-vdW the top lies below the reactants or the products, so the barrier is only the rise to the higher of those."], "notes_on_the_results": {"doubts": ["The minimum just before the top, with the reactants side by side, lies 0.10 eV below them apart, so the barrier from there is that much higher."]}, "run_times": ["a search for a fragment's poses with the learned potential PET-MAD (122 atoms): 1,230 s on 16 vCPUs (AMD EPYC).", "a search for a step's saddles with the learned potential PET-MAD (125 atoms): 2,048 s on 16 vCPUs (Intel Xeon).", "rev-vdW-DF2 search for a saddle and its ends in our DFT code, with the learned potential PET-MAD choosing the steps, 2 runs (125 atoms): 1,654 to 1,802 s each on 16 vCPUs (Intel Xeon).", "rev-vdW-DF2 relaxation of a slab in our DFT code (112 atoms): 67 s on 16 vCPUs (AMD EPYC).", "rev-vdW-DF2 single point on a slab in our DFT code, with a search for lower electronic states, 3 runs (112 to 125 atoms): 44 to 496 s each on 16 vCPUs (AMD EPYC).", "r²SCAN+rVV10 single point on a slab in our DFT code, with a search for lower electronic states, 2 runs (112 to 125 atoms): 186 to 207 s each on 16 vCPUs (AMD EPYC).", "optB88-vdW single point on a slab in our DFT code, with a search for lower electronic states, 2 runs (112 to 125 atoms): 56 to 58 s each on 16 vCPUs (AMD EPYC).", "RPBE single point on a slab in our DFT code, with a search for lower electronic states, 2 runs (112 to 125 atoms): 40 to 45 s each on 16 vCPUs (AMD EPYC).", "searches for saddles and their ends with a learned potential, and not DFT (125 atoms): 27 s on one shared H100.", "rev-vdW-DF2 force constants of an adsorbate by finite differences in our DFT code, 3 runs (125 atoms): 508 to 745 s each on 16 vCPUs (AMD EPYC)."]}